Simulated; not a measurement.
{"formula": "MnRuSn4", "space_group": "I4/mcm", "property": "magnetocrystalline anisotropy and orbital moments", "method": {"name": "r²SCAN with spin–orbit coupling, in the projected form, by second variation, summed by tetrahedra, without the spins' canting", "program": "dft", "known_error": "On 20 ferromagnetic metals in our tests, given their measured structures and orders, it had the measured easy direction for 16 and the anisotropy constant within a factor of two for 10, but another order can reverse its sign. r²SCAN has no unique form for spins that can tilt. On 60 random magnets with small cells, in the DFT code but with smearing, older PAW data and coarser k-meshes, the spin–orbit part in its multicollinear form, which we trust less, differed from the projected form's by a median of 21%, and had the other sign for 6."}, "notes": ["The anisotropy is for 0 K, and includes the dipolar energy. We haven't tested the orbital moments against measurements.", "The remaining notes are on the crystal's structure and ground state.", "r²SCAN can give a metal moments that are too large, or that the real one lacks, and can choose the wrong order."], "values": {"anisotropy_constant_MJ_per_m3": -1.25, "anisotropy_energy_meV_per_magnetic_atom": -0.97, "easy_plane_at_right_angles_to": "c", "direction_is_clear_of_the_k_point_error": true, "orbital_moments_μB": {"spins along c": {"Mn": 0.006}, "spins along a": {"Mn": 0.029}}}, "structure": {"cell": {"a": 6.666, "c": 11.219}, "sites": [["Mn", "4c", 0, 0, 0], ["Ru", "4a", 0, 0, 0.25], ["Sn", "16l", 0.1565, 0.6565, 0.1361]], "relaxed_in": "r²SCAN", "starting_structure": "a calculated one from the Alexandria database"}, "ground_state": {"method": "r²SCAN", "program": "dft", "energy_above_hull_meV_per_atom": 0, "magnetic_order": "antiferromagnetic"}, "notes_on_the_results": {"notes": ["In the calculated order, spins are opposed in all of the Mn–Mn pairs at 4.71 Å and in all at 5.61 Å. The real crystal's pattern can be another.", "Spin–orbit coupling is added to the collinear state by second variation. In r²SCAN the spin moments within atomic spheres are Mn ±4.03 μB.", "The spins lie in the plane at right angles to c. Along c they cost 0.97 meV per magnetic atom more, so K = −1.25 MJ/m³, to within about 0.02 from the k-points and how they are summed.", "In meV per magnetic atom, the energy along a less that along c is made of −0.99 from spin–orbit coupling in second variation with smearing, +0.00 from removing the smearing and +0.01 from the dipolar fields between the atoms (without a sample's shape). Half the change in each element's spin–orbit energy is Mn −0.46, Ru −0.33, Sn −0.19. That splits what two elements cause together equally between them, and would add up to the first part if second order were exact.", "Orbital moments are means over a site's atoms, projected on orthogonalised (Löwdin) atomic orbitals, in second variation, and positive where parallel to the atom's spin.", "The dipolar part is summed over the spin density of the run without spin–orbit coupling. It leaves out each atom's field on itself, taking an atom to be all the points that lie nearest to it.", "In its projected form, r²SCAN sees the spin density only along the direction that is being tested, so a tilt of the spins away from that direction has no exchange field. Symmetry lets the spins cant when they lie along some of these directions. The projected form leaves out the energy of that canting, which can exceed the whole anisotropy, and reverse its sign.", "The finest k-mesh has 1,728 points. The directions' energies are summed on it by tetrahedra, which have no smearing but converge more slowly with the k-mesh. The density, the spin and orbital moments and the elements' shares have a Gaussian smearing of 0.1 eV. The PAW data and the cutoff, of 528 eV, are the defaults of the DFT code."]}, "run_times": {"this_property": ["r²SCAN single point (12 atoms, 6×6×6 k-mesh, spin-polarised): 84 s on 4 vCPUs (Intel Xeon).", "NumPy and SciPy, dipolar sum over the spin density: 21 s on 4 vCPUs (Intel Xeon).", "r²SCAN single point with force-theorem magnetic anisotropy, continued from the converged state (12 atoms, 6×6×6 k-mesh, 12×12×12 k-mesh for the non-self-consistent bands, spin-polarised): 14 min on 4 vCPUs (Intel Xeon).", "Together these used 64 vCPU-minutes."]}}